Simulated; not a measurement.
{"formula": "WO3", "space_group": "Pbcn", "property": "point defect", "of": {"defect": "interstitial H"}, "method": {"name": "HSE06 supercell at one k-point, with the atoms held where r²SCAN left them after a search in PBEsol, and corrected for its size", "program": "VASP 6.6.1, with our DFT code for the band gap and the permittivities, and pydefect 0.10.1 for the correction", "known_error": "Hydrogen's levels were 0.09 eV from measured ones on average in eight semiconductors."}, "notes": ["Only its likeliest places were calculated, so a lower one may have been missed. Only the nearest neighbours are listed, so longer bonds may be left out.", "In such a compound of W, HSE06's gap may be too wide as well as too narrow, and the levels' depths err with it.", "The remaining notes are on the crystal's structure and ground state.", "A measured crystal that otherwise matches it is reported with a distortion to a lower symmetry, which the calculated one lacks.", "The gap in r²SCAN is typically 20 to 30% too narrow, by our tests."], "caution": "Some of these results are doubtful; see the notes after them.", "structure": {"cell": {"a": 7.338, "b": 7.769, "c": 7.58}, "sites": [["W", "8d", 0.2482, 0.2181, 0.0279], ["O", "8d", 0.0004, 0.2206, 0.9655], ["O", "8d", 0.2144, 0.2424, 0.2594], ["O", "8d", 0.2181, 0.4948, 0.0122]], "relaxed_in": "r²SCAN", "starting_structure": "a calculated one from the Materials Project"}, "values": {"host_band_gap_eV": 2.88, "stable_charges": [1, 0], "further_charges_may_be_stable": true, "transition_levels": [{"charges": "+1/0", "above_valence_band_eV": null, "below_conduction_band_eV": null}]}, "ground_state": {"method": "r²SCAN", "program": "our DFT code", "energy_above_hull_meV_per_atom": 0, "magnetic_order": "none"}, "notes_on_the_results": {"notes": ["Charges from +1 to −1 were calculated, in a supercell of 64 atoms whose images lie 10.5 Å apart. There, at one mean-value k-point, away from Γ, VASP relaxed twelve defect structures with PBEsol, and then, with r²SCAN, the best at each charge that the defect held. A relaxation stops, often at its first step in the second functional, once it is predicted to gain under 4 meV more in the first or 8 meV in the second, and that gain is counted. One that runs out of steps may have up to 50 meV left. The size correction (after Kumagai and Oba) uses a static permittivity of 11 to over 200 by axis.", "VASP then ran HSE06 on four of the defect's structures and on the perfect cell, with the atoms held. Those are the states that were stable in r²SCAN or might become so, and the hybrid hasn't tested any other charge. The valence-band top is the perfect cell's highest level, moved by r²SCAN's step from its k-point to the true top, and the gap of 2.9 eV is HSE06's by our DFT code. These values leave out spin–orbit coupling, which narrows the ground state's gap by 0.07 eV.", "A carrier is widely spread in the hybrid. In so small a cell its exchange with itself and the size correction then make its level too deep, so that isn't settled.", "A charge of −1 isn't counted, since its last carriers are probably the band's own, which only so small a cell holds near the defect.", "As the Fermi level rises through the gap, the defect's charge seems to go from +1 to 0, then −1. (+1/0) isn't settled, and came out 2.74 eV above the valence-band top and 0.14 eV below the conduction-band bottom. (0/−1) isn't settled, and came out 2.87 eV above the valence-band top and 0.00 eV below the conduction-band bottom.", "Counting from the valence-band top, the study from r²SCAN's energies, in the same gap, has (+1/0) shallow, under 0.01 eV from the conduction-band bottom by a hydrogen-like model.", "At a charge of +1, it has 1 O at 1.00 Å. At a charge of 0, with one unpaired electron and 84% of the atoms' spin on eight W, it has 1 O at 1.00 Å. At a charge of −1, it has 1 O at 1.01 Å.", "At a charge of 0 and −1 a carrier has a wide orbital, which in so small a cell gains up to 0.15 eV too much by exchange with itself, so it may be bound that much less.", "In r²SCAN the lowest state at a charge of −1 came from the proton's own structure, and lies 1.75 eV below the best from the other starting structures. From +1 to that state the H stays bonded to O, and the highest filled orbital then has its largest share, 14%, on one W."]}, "run_times": {"this_property": ["Our DFT code, HSE06 single point (32 atoms, 3×3×3 k-mesh): 70 s on 16 vCPUs (AMD EPYC).", "Our DFT code, r²SCAN single point with band energies (32 atoms, 54 k-points, bands at 4 k-points): 9 s on 16 vCPUs (AMD EPYC).", "Our DFT code, r²SCAN DFPT Γ-point phonons, permittivity and Born charges with their ground state (32 atoms, 36 k-points, further k-points of its own for the field's response): 3.5 min on 16 vCPUs (AMD EPYC).", "Our DFT code, r²SCAN DFPT Γ-point phonons with their ground state (32 atoms, 128 k-points): 3.9 min on 16 vCPUs (AMD EPYC).", "pydefect, finite-size charge corrections, 19 runs: 2 to 4 s each on 4 vCPUs, summing to 48 s.", "Its runs, timed or not, include those on the perfect crystal, and the semilocal search for the defect's structures."]}}